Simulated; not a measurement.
{"formula": "ScCo2Si2", "space_group": "I4/mmm", "property": "Bader charges", "method": {"name": "r²SCAN, with Bader's analysis of the density", "program": "our DFT code", "known_error": "In our tests on over 100 crystals, our DFT code's and VASP's mean charges of an element differed by 0.01 e in the median, and by about 0.3 e at most, in perchlorates, where our DFT code's match a calculation with all the electrons."}, "notes": ["A Bader charge is not an oxidation state: in a salt it's usually smaller, and in an alloy it also counts how the atoms share the space.", "Our own script averages the atoms' charges, and gives any maximum of the density on a bond between two like atoms of a non-metal or metalloid to those atoms.", "Electrons between the atoms, as in an electride, count as an atom's unless the density has a maximum there."], "values": {"mean_charges_e": {"Sc": 1.64, "Co": -0.73, "Si": -0.09}, "mean_basin_volumes_Å3": {"Sc": 10.7, "Co": 13.7, "Si": 14.5}}, "structure": {"cell": {"a": 3.745, "c": 9.547}, "sites": [["Sc", "2a", 0, 0, 0], ["Co", "4d", 0, 0.5, 0.25], ["Si", "4e", 0, 0, 0.3753]], "relaxed_in": "r²SCAN", "starting_structure": "a calculated one from the Materials Project"}, "ground_state": {"method": "r²SCAN", "program": "our DFT code", "energy_above_hull_meV_per_atom": 0, "magnetic_order": "none"}, "run_times": {"this_property": ["Our DFT code, r²SCAN single point with Bader charges (5 atoms, 1,600 k-points): 11 s on 4 vCPUs (Intel Xeon)."]}}